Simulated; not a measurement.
{"formula": "K2CuIn3Se6", "space_group": "C2/c", "property": "the gap and the moments in a hybrid functional", "method": {"name": "a hybrid functional, starting from the crystal as relaxed in r²SCAN+rVV10", "program": "dft", "settings": {"hybrid": "B3LYP"}, "run_in": "B3LYP", "as_run": ["The DFT code calculated the crystal as relaxed in r²SCAN+rVV10, with no atom moved, in B3LYP, which has 20% exact exchange at every range, with parameters fitted to molecules."], "in_general": "Bands and any moments are made self-consistent in the hybrid from the ground state's magnetic order, with atoms held and without spin–orbit coupling. The less a crystal screens, the more exact exchange it needs. In our tests against 125 nonmagnetic solids' measured gaps, HSE06 was mostly nearer where PBE0 gave under 5 eV, which averaged 0.5 too wide. PBE0 was nearer above. Beyond 6.5 eV both fell short. The DFT code gives the levels and the moments, and our own scripts find the band edges among them."}, "notes": ["The DFT code calculated the crystal as relaxed in r²SCAN+rVV10, with no atom moved, in B3LYP, which has 20% exact exchange at every range, with parameters fitted to molecules."], "structure": {"cell": {"a": 11.464, "b": 11.473, "c": 21.231, "beta": 97.87}, "sites": [["K", "8f", 0.0696, 0.1747, 0.0838], ["K", "8f", 0.1538, 0.451, 0.4162], ["Cu", "8f", 0.25, 0.1869, 0.75], ["In", "4e", 0, 0.0613, 0.25], ["In", "4e", 0, 0.5647, 0.25], ["In", "8f", 0.0346, 0.1869, 0.8859], ["In", "8f", 0.2154, 0.437, 0.6138], ["Se", "8f", 0.061, 0.3217, 0.5381], ["Se", "8f", 0.1037, 0.4218, 0.1794], ["Se", "8f", 0.1247, 0.0595, 0.68], ["Se", "8f", 0.1395, 0.2042, 0.3206], ["Se", "8f", 0.1602, 0.3145, 0.82], ["Se", "8f", 0.1686, 0.0521, 0.962]], "relaxed_in": "r²SCAN+rVV10", "starting_structure": "a measured one from the Crystallography Open Database"}, "values": {"band_gap_by_B3LYP_in_eV": 2.12}, "notes_on_the_results": {"notes": ["Band gap (B3LYP): 2.12 eV, direct, at Γ. r²SCAN+rVV10's own gap is 1.11 eV, and direct."]}, "run_times": {"this_calculation": ["B3LYP single point (48 atoms, 4 k-points): 71 s on 32 vCPUs (Intel Xeon)."]}}